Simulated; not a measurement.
{"formula": "Hf4InAlC2", "space_group": "P-3m1", "property": "Bader charges", "method": {"name": "r²SCAN, with Bader's analysis of the density", "program": "our DFT code", "known_error": "In our tests on over 100 crystals, our DFT code's and VASP's mean charges of an element differed by 0.01 e in the median, and by about 0.3 e at most, in perchlorates, where our DFT code's match a calculation with all the electrons."}, "notes": ["Sites are numbered by element in the order of the structure's list, and are given only where an element's atoms differ by 0.05 e or more.", "A Bader charge is not an oxidation state: in a salt it's usually smaller, and in an alloy it also counts how the atoms share the space.", "Our own script averages the atoms' charges, and gives any maximum of the density on a bond between two like atoms of a non-metal or metalloid to those atoms.", "Electrons between the atoms, as in an electride, count as an atom's unless the density has a maximum there.", "The values leave out spin–orbit coupling."], "values": {"mean_charges_e": {"Hf": 1.6, "In": -0.92, "Al": -0.9, "C": -2.28}, "charges_of_unlike_sites_e": {"Hf1": 1.58, "Hf2": 1.56, "Hf3": 1.61, "Hf4": 1.63}, "mean_basin_volumes_Å3": {"Hf": 14.2, "In": 27.4, "Al": 24.4, "C": 14.0}}, "structure": {"cell": {"a": 3.29, "c": 29.139}, "sites": [["Hf", "2d", "1/3", "2/3", 0.0426], ["Hf", "2d", "1/3", "2/3", 0.2024], ["Hf", "2d", "1/3", "2/3", 0.542], ["Hf", "2d", "1/3", "2/3", 0.7131], ["In", "2d", "1/3", "2/3", 0.3726], ["Al", "2d", "1/3", "2/3", 0.8774], ["C", "1a", 0, 0, 0], ["C", "1b", 0, 0, 0.5], ["C", "2c", 0, 0, 0.2454]], "relaxed_in": "r²SCAN", "starting_structure": "a calculated one, made by putting other elements into a structure from the Materials Project or the Crystallography Open Database and relaxing it with the learned potential PET-OMat"}, "ground_state": {"method": "r²SCAN", "program": "our DFT code", "energy_above_hull_meV_per_atom": 27, "magnetic_order": "none"}, "run_times": {"this_property": ["Our DFT code, r²SCAN single point with Bader charges (16 atoms, 441 k-points): 23 s on 16 vCPUs (AMD EPYC)."]}}